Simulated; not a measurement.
{"subject": "Diffusion of one Si adatom on bare rutile TiO₂(110)", "series": ["Adatoms on bare rutile TiO₂(110), in which the adatom changes", "Si adatoms on bare faces of compounds and semiconductors, in which the substrate changes"], "substrate": "The cell has Ti₃₆H₁₂O₇₈ and one adatom, in 10.97 × 10.97 Å at 72°, and is 25.6 Å high. The slab was cut from the bulk crystal, with 3 trilayers, of which the lowest is held. Its back has split water, which stands in for the crystal below. Its lattice constants are r²SCAN+rVV10's. Binding on this face swings with the number of layers. On the bare slab, split water is bound about 0.1 eV (8%) more strongly than the mean for six and seven layers, and NH₃ within 2% of it. The slab's highest filled level lies in its lower half, about 0.3 eV inside the upper half's gap. The clean slab was relaxed in each semilocal method, also from one random shake, which found nothing lower by over 0.02 eV.", "method": {"r²SCAN+rVV10": "Plane-wave PAW in the DFT code, with a cutoff of 570 eV (the middle of a smooth one), 2 × 2 k-points centred on Γ, Gaussian smearing of 0.01 eV extrapolated to zero, and a dipole correction. Spin is collinear, with a free moment. Each site and saddle is converged to 0.03 eV/Å on DFT's own forces, and each saddle's DFT curvature along its path is negative or nearly zero, unless a doubt says otherwise. Forces had an SCF tolerance of 1e-6 eV an atom, which is looser than the default. Each energy had the default, and the program's search for lower electronic states.", "rev-vdW-DF2": "Converged in the same way in the same cell, with a cutoff of 510 eV. Its points began at r²SCAN+rVV10's, and it had no search of its own for other sites or paths.", "PBEsol": "Converged in the same way in the same cell, with a cutoff of 510 eV. Its points began at r²SCAN+rVV10's, and it had no search of its own for other sites or paths.", "HSE06+D3(BJ)": "Single points on r²SCAN+rVV10's structures, at 510 eV, with the search for lower electronic states. D3 has its published weights, under which its coefficients can jump along a path, so the barriers are HSE06's without it. Only each route's highest saddle was repeated.", "search": "The learned potential PET-MAD-S v1.6.0 and then PET-OMat-S v1.0.0, corrected to this case's 287 r²SCAN+rVV10 points, proposed the structures. From 16 unlike places it found 6 sites and traced 17 paths between sites. Exchange with the surface's atoms isn't covered. Every energy here is DFT's, but which sites a saddle joins, and the stability of each point in other directions, rest on that corrected potential. Further rounds let routes stop at minima beneath the surface that lie above the lowest site, but DFT converged no lower route, so the sites and routes are the earlier rounds'.", "left_out": "The energies have no zero-point or thermal part, and no spin–orbit coupling. The cell is neutral, and the surface has no defects but those named."}, "known_errors": ["Against 87 measured barriers on flat faces, mostly of metals, r²SCAN+rVV10's median error is 26% (0.08 eV), more often too high than too low, which misses our mark of 20%. Between cases that share an adatom or a substrate and differ by over 0.1 eV, it has the right order in 169 of 186 pairs, with a mean error of 47% of the mean difference. The measurements have errors too, and those of different laboratories sometimes differ severalfold. Only 9 of them aren't on metals (Ge(001), Si(001), TiO2(110), graphene), and there the median error is 31% (0.09 eV), or 26% in PBEsol.", "Against 26 measured adsorption energies of metal atoms, nearly all on metals, r²SCAN+rVV10's median error is 26% (0.53 eV; always guessing the measured median gives 15%), and it binds too strongly in 21. That misses our mark of 10%.", "A harder search from other starts, begun on another potential, was made for 19 random cases of this sort (4 slower ones, on the less symmetric faces above all, had not ended, and may do worse). It changed 1 of 18 barriers by over 0.03 eV (+0.12 eV), and 3 more had a value in only one of the searches. Rearranged structures are only met by chance, and it met one over 0.1 eV below the usual search's lowest in 4 of those cases. In one its lowest site was 0.1 eV (3%) lower.", "Thicker or wider slabs of this sort weren't tried with an adatom."], "meanings": "An adsorption energy is from the clean slab and the free atom, and is negative where the atom binds. A barrier for hopping is the highest saddle on the lowest route that was found from the adatom's lowest site to a copy of it, less that site's energy. A structure counts as rearranged, and not as a site, if an atom of the slab has left its place, or if the adatom lies over 2 Å below where it would touch the slab from above (by covalent radii).", "doubts": ["Some of these results are doubtful; see the notes after them."], "energies_eV": {"barrier for hopping, in the easiest direction": {"r²SCAN+rVV10": 0.708, "rev-vdW-DF2": 0.743, "PBEsol": 0.73, "HSE06": 0.441}, "barrier for hopping, in any other direction": {"r²SCAN+rVV10": 2.106, "rev-vdW-DF2": 2.072, "PBEsol": 2.112, "HSE06": 1.568}, "adsorption energy": {"r²SCAN+rVV10": -4.637, "rev-vdW-DF2": -4.728, "PBEsol": -5.02, "HSE06+D3(BJ)": -4.175}, "adsorption energy in the rearranged structure": {"r²SCAN+rVV10": -5.521}}, "agreement_between_methods": ["The barrier for hopping spans 0.302 eV among these 4 methods, or 46% of their mean size.", "The adsorption energy spans 0.845 eV among these 4 methods, or 18% of their mean size.", "They agree on the sign of each energy that more than one of them gives."], "routes_in_r²SCAN+rVV10": {"barrier for hopping, in the easiest direction": "The route runs along the [001] rows. On the corrected potential the route has 2 moves, of 1.6 and 1.7 Å, and advances by (2.4, 1.7) Å.", "barrier for hopping, in any other direction": "The route runs across the [001] rows. On the corrected potential the route has 6 moves, of 1.2, 1.2, 1.6, 2.1, 2.1 and 1.6 Å, and advances by (-3.8, 5.2) Å."}, "sites_and_saddles_in_r²SCAN+rVV10": {"lowest site": {"nearest_neighbours_A": "2 O at 1.76, 1 O at 1.88, 1 Ti at 2.62", "height_over_the_clean_slab's_outermost_atom_A": 0.71, "most_displaced_atom_of_the_slab": "Ti, by 0.55 Å", "adatom's_Bader_charge_e": 1.76, "adatom's_Hirshfeld_moment_muB": 0.0, "cell's_moment_muB": 0.67, "atoms_around_the_adatom_A": "Si 0.00 0.00 0.00; O 0.46 1.53 -0.72; O -1.60 0.03 -0.72; O 0.57 -0.78 -1.62; Ti -0.77 1.05 -2.27; Ti 0.10 -2.68 -2.13; Ti 2.53 -0.91 -2.13; O -1.80 -2.52 -1.76; O 2.95 0.96 -1.76; Ti -3.01 -0.93 -1.76; Ti 1.80 2.59 -1.76; O -1.84 2.51 -1.92; O -1.83 -0.05 -3.29; O 0.60 1.73 -3.29; O 2.01 -2.75 -1.83"}, "saddle of the hop in the easiest direction": {"energy_over_the_lowest_site_eV": 0.708, "nearest_neighbours_A": "1 O at 1.66, 1 O at 1.82, 1 O at 2.14, 1 Ti at 2.75, 1 Ti at 2.89, 1 Ti at 3.00", "height_over_the_clean_slab's_outermost_atom_A": 0.54, "most_displaced_atom_of_the_slab": "O, by 0.34 Å", "adatom's_Bader_charge_e": 1.7, "adatom's_Hirshfeld_moment_muB": 0.0, "cell's_moment_muB": 1.0, "adatom's_rough_share_of_the_motion_along_the_path": 0.66, "atoms_around_the_adatom_A": "Si 0.00 0.00 0.00; O -0.82 1.36 -0.48; O -0.70 -0.99 -1.36; O 1.46 0.55 -1.46; Ti 1.23 -1.39 -2.03; Ti -2.20 0.57 -1.79; Ti 0.38 2.41 -1.74; O -3.22 -0.29 -0.57; O -0.85 1.40 -3.09; O 1.52 3.14 -0.56; O 0.60 -3.09 -1.68; O 3.05 -1.32 -1.71; Ti -1.37 -2.97 -1.93; Ti 3.44 0.57 -1.95; O 1.05 -1.17 -3.79"}, "saddle of the hop in another direction": {"energy_over_the_lowest_site_eV": 2.106, "nearest_neighbours_A": "1 O at 1.74, 1 O at 2.46, 1 Ti at 2.52, 1 O at 2.55, 1 Ti at 2.79", "height_over_the_clean_slab's_outermost_atom_A": 0.5, "most_displaced_atom_of_the_slab": "O, by 0.21 Å", "adatom's_Bader_charge_e": 0.91, "adatom's_Hirshfeld_moment_muB": 0.0, "highest_filled_and_lowest_empty_level_at_the_sampled_k_points_from_the_vacuum_eV": {"r²SCAN+rVV10": [-5.57, -5.17], "HSE06+D3(BJ)": [-5.78, -4.76]}, "adatom's_rough_share_of_the_motion_along_the_path": 0.77, "atoms_around_the_adatom_A": "Si 0.00 0.00 0.00; O -0.47 0.17 -1.67; O 0.97 -1.75 -1.43; Ti 1.69 0.06 -1.86; O -0.35 2.47 -0.51; Ti -0.92 -1.81 -1.91; O -2.76 0.92 -0.53; Ti -1.69 1.86 -1.68; O 2.03 1.93 -1.67; O -2.81 -1.62 -1.61; O 3.54 -0.01 -1.60; Ti 0.77 3.51 -1.56; O 1.48 0.06 -3.75; O -0.44 2.70 -3.06; O -0.87 -1.69 -3.73; O -1.40 -3.61 -1.60"}, "other site 1": {"energy_over_the_lowest_site_eV": 0.024, "nearest_neighbours_A": "2 O at 1.68, 1 Ti at 2.73", "height_over_the_clean_slab's_outermost_atom_A": 1.17, "most_displaced_atom_of_the_slab": "Ti, by 0.50 Å", "adatom's_Bader_charge_e": 1.68, "adatom's_Hirshfeld_moment_muB": 0.0, "cell's_moment_muB": 0.5, "atoms_around_the_adatom_A": "Si 0.00 0.00 0.00; O -1.03 -0.75 -1.10; O 1.03 0.75 -1.10; Ti 0.00 0.00 -2.73; O -1.17 1.60 -2.39; O 1.18 -1.61 -2.39; Ti 2.46 1.79 -2.24; Ti -2.45 -1.80 -2.24; O 1.23 0.89 -3.74; O -1.22 -0.91 -3.74; O 1.18 3.34 -2.23; O -3.55 -0.12 -2.24; O -1.18 -3.35 -2.23; O 3.55 0.11 -2.23"}, "rearranged structure": {"energy_over_the_lowest_site_eV": -0.884, "place": "beneath the surface", "nearest_neighbours_A": "1 O at 1.62, 1 O at 1.63, 2 O at 1.64, 2 Ti at 2.74", "height_over_the_clean_slab's_outermost_atom_A": -1.97, "most_displaced_atom_of_the_slab": "Ti, by 1.99 Å, with its neighbours 1 O at 1.82, 1 O at 1.85, 1 O at 1.86, 1 O at 1.99, 1 O at 2.18, 1 O at 2.19, 1 Ti at 2.80, 2 Ti at 2.87 Å", "adatom's_Bader_charge_e": 3.31, "adatom's_Hirshfeld_moment_muB": 0.0, "cell's_moment_muB": 1.04, "atoms_around_the_adatom_A": "Si 0.00 0.00 0.00; O -1.07 -0.92 0.81; O 1.20 0.74 0.80; O 0.66 -0.90 -1.20; O -0.92 1.25 -0.53; Ti -2.43 0.69 1.06; Ti 0.08 2.53 1.05; O -1.12 1.53 2.02; Ti 1.76 -2.41 -0.54; O 0.84 1.37 -2.59; O -1.57 -0.39 -2.60; O 2.81 -1.38 0.60; O 0.47 -3.10 0.60; Ti -1.12 1.54 -2.65; Ti 3.20 0.56 0.51; Ti -1.51 -2.88 0.53; Ti 2.00 -0.15 -2.73; Ti -0.51 -1.98 -2.71; O -1.59 -2.78 -1.26; O 3.14 0.68 -1.27; O 1.27 3.25 -0.48; O -3.49 -0.23 -0.49; O 0.81 -1.13 -3.79; O 1.29 3.26 2.11; O -3.52 -0.23 2.11; O 0.85 -3.43 -2.25; O 3.01 -1.86 -2.25"}}, "clean_surface": {"band_edges_on_a_Γ_centred_2x2_mesh_from_the_vacuum_eV": {"r²SCAN+rVV10": [-7.53, -5.3], "HSE06+D3(BJ)": [-8.27, -4.88]}, "the_same_at_the_k_points_of_the_adatom's_runs,_which_can_miss_the_edges": {"r²SCAN+rVV10": [-7.53, -5.3], "HSE06+D3(BJ)": [-8.27, -4.88]}}, "free_atom": {"moment_muB": {"r²SCAN+rVV10": 2.0, "rev-vdW-DF2": 2.0, "PBEsol": 2.0, "HSE06+D3(BJ)": 2.0}}, "notes_on_the_results": {"doubts": ["The search in r²SCAN+rVV10 ended with a site or path that DFT hadn't converged and that might change a barrier.", "The search met a structure in which the atom has gone beneath the surface, or displaced or reacted with its atoms, and which is 0.88 eV lower in r²SCAN+rVV10. So any barriers are those of a metastable adatom, and the barrier to that structure, which wasn't calculated, may be lower.", "In r²SCAN+rVV10 a path between sites that is lower than the hop leads down into a rearranged structure, on the corrected potential. It wasn't counted as a hop, so the atom may well sink or react before it hops, and no rates are given.", "For the other site 1 and rearranged structure, the program warned in r²SCAN+rVV10 that it couldn't confirm the electronic state as the lowest.", "In r²SCAN+rVV10 the lowest site, saddle of the hop in the easiest direction, other site 1 and rearranged structure have partly filled or nearly touching levels, so the energy and moment there may depend on the cell and the k-mesh, and no polaron was sought.", "For the lowest site, the program warned in rev-vdW-DF2 that it couldn't confirm the electronic state as the lowest.", "For the saddle of the hop in the easiest direction, the program warned in HSE06+D3(BJ) of changed filling.", "For the saddle of the hop in another direction, the program warned in HSE06+D3(BJ) that D3's coefficients switch near this geometry, which affects the adsorption energy.", "For the lowest site and saddle of the hop in the easiest direction, the program warned in HSE06+D3(BJ) of excitonic instability.", "For the lowest site, the program warned in HSE06+D3(BJ) that the state's uneven filling of the k-points may be an artefact of exact exchange.", "In HSE06+D3(BJ) the lowest site and saddle of the hop in the easiest direction have partly filled or nearly touching levels, so the energy and moment there may depend on the cell and the k-mesh, and no polaron was sought."]}, "run_times": ["r²SCAN+rVV10 relaxation of a clean slab (126 atoms): 224 s on 16 vCPUs (AMD EPYC).", "search for sites and paths on the learned potential PET-MAD-S v1.6.0 (127 atoms): 2,118 s on 16 vCPUs (AMD EPYC).", "r²SCAN+rVV10 single points that steer the search in the DFT code, 14 runs (127 atoms): 256 to 1,392 s each on 16 vCPUs (AMD EPYC, Intel Xeon).", "search for sites and paths on the learned potential PET-OMat-S v1.0.0, corrected to the DFT points so far, 12 runs (127 atoms): 3,151 to 21,780 s each on 16 vCPUs (AMD EPYC, Intel Xeon).", "r²SCAN+rVV10 points that settle a minimum, and its search for lower states, in the DFT code, 5 runs (127 atoms): 613 to 1,665 s each on 16 vCPUs (AMD EPYC, Intel Xeon).", "r²SCAN+rVV10 points that settle a saddle, and its search for lower states, in the DFT code, 8 runs (127 atoms): 856 to 4,418 s each on 16 vCPUs (AMD EPYC, Intel Xeon).", "r²SCAN+rVV10 points that settle a saddle, and its search for lower states, in the DFT code, 6 runs (127 atoms): 65 to 297 s each on one H100.", "r²SCAN+rVV10 points that settle a minimum, and its search for lower states, in the DFT code, 10 runs (127 atoms): 85 to 175 s each on one H100.", "r²SCAN+rVV10 single points that steer the search in the DFT code, 22 runs (127 atoms): 19 to 60 s each on one H100.", "r²SCAN+rVV10 single point of a clean slab, with the search for lower states, in the DFT code (126 atoms): 165 s on 16 vCPUs (AMD EPYC).", "r²SCAN+rVV10 states of a free atom in the DFT code (1 atoms): 167 s on 8 vCPUs (AMD EPYC).", "r²SCAN+rVV10 single point of a clean slab, for its band edges, in the DFT code (126 atoms): 7 s on one H200.", "r²SCAN+rVV10 single points for the adatom's vibrations in the DFT code, 3 runs (127 atoms): 20 to 45 s each on one H100.", "rev-vdW-DF2 relaxation of a clean slab, 2 runs (126 atoms): 96 to 122 s each on 16 vCPUs (AMD EPYC).", "rev-vdW-DF2 single point of a clean slab, with the search for lower states, in the DFT code (126 atoms): 96 s on 16 vCPUs (AMD EPYC).", "rev-vdW-DF2 states of a free atom in the DFT code (1 atoms): 146 s on 8 vCPUs (AMD EPYC).", "rev-vdW-DF2 points that settle a minimum, and its search for lower states, in the DFT code, 3 runs (127 atoms): 40 to 56 s each on one H100.", "rev-vdW-DF2 points that settle a saddle, and its search for lower states, in the DFT code, 4 runs (127 atoms): 46 to 284 s each on one H100.", "PBEsol relaxation of a clean slab, 2 runs (126 atoms): 41 to 105 s each on 16 vCPUs (AMD EPYC).", "PBEsol single point of a clean slab, with the search for lower states, in the DFT code (126 atoms): 71 s on 16 vCPUs (AMD EPYC).", "PBEsol states of a free atom in the DFT code (1 atoms): 57 s on 8 vCPUs (AMD EPYC).", "PBEsol points that settle a minimum, and its search for lower states, in the DFT code, 3 runs (127 atoms): 37 to 57 s each on one H100.", "PBEsol points that settle a saddle, and its search for lower states, in the DFT code, 4 runs (127 atoms): 59 to 134 s each on one H100.", "HSE06+D3(BJ) single point of a clean slab, with the search for lower states, in the DFT code (126 atoms): 57 s on one H200.", "HSE06+D3(BJ) states of a free atom in the DFT code (1 atoms): 137 s on 8 vCPUs (AMD EPYC).", "HSE06+D3(BJ) single point of a clean slab, for its band edges, in the DFT code (126 atoms): 9 s on one H200.", "HSE06+D3(BJ) single points, with the search for lower states, in the DFT code (127 atoms): 263 s on one H100."]}